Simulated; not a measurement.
{"formula": "RbPSe6", "space_group": "Pca2_1", "property": "surface energy and band edges", "of": {"face": "(0 0 1)", "terminations": ["Se, with Se at 0.29 Å and Se at 0.90 Å beneath it as cut", "Rb, with Se at 0.60 Å beneath it as cut"]}, "method": {"name": "r²SCAN+rVV10 on a slab", "program": "dft"}, "notes": ["The cut breaks 14.9 Rb–Se (3.42 to 3.94 Å) bonds per nm², for the two new faces together.", "The slab's two sides differ, so its energy and stress are their means, and any pair of numbers is in the order of the terminations.", "The slab is bare and stoichiometric. A learned potential (PET-OMat) chose its cut.", "The remaining notes are on the crystal's structure and ground state.", "The gap in r²SCAN+rVV10 is typically 20 to 30% too narrow, by our tests."], "caution": "Some of these results are doubtful; see the notes after them.", "values": {"mean_surface_energy_J_per_m2": null, "ionisation_energy_eV": null, "electron_affinity_eV": null}, "structure": {"cell": {"a": 11.792, "b": 6.852, "c": 11.414}, "sites": [["Rb", "4a", 0.1317, 0.185, 0], ["P", "4a", 0.1659, 0.7714, 0.3091], ["Se", "4a", 0.0833, 0.6735, 0.1348], ["Se", "4a", 0.1051, 0.2559, 0.6889], ["Se", "4a", 0.1246, 0.0749, 0.3384], ["Se", "4a", 0.1297, 0.9327, 0.6098], ["Se", "4a", 0.1354, 0.5629, 0.4477], ["Se", "4a", 0.1456, 0.7352, 0.7798]], "relaxed_in": "r²SCAN+rVV10", "starting_structure": "a measured one from the Crystallography Open Database", "slab": {"atoms": 64, "thickness_A": 22.8, "surface_cell": {"a": 6.85, "b": 11.79, "gamma": 90.0}}}, "ground_state": {"method": "r²SCAN+rVV10", "program": "dft", "energy_above_hull_meV_per_atom": 0, "magnetic_order": "none"}, "notes_on_the_results": {"notes": ["As cut, the slab has an electric field inside, from a polar cut or from charge that passes between its sides, and it wasn't relaxed. Another termination of this face needn't have one. Such a field tilts a slab's levels, and makes its energy depend on its thickness. So its figures are unreliable, and none is given as a value."], "on_the_method": {"known_error": "None applies, since it gives no value."}}, "run_times": {"this_property": ["The learned potential PET-OMat, first guess at the structure, which DFT may not use (32 atoms): 11 s on 4 vCPUs (AMD EPYC).", "The learned potential PET-OMat, screening and relaxations of candidate slabs, 6 runs: from 84 s (at most 128 atoms, 1 face) to 11 min (at most 128 atoms, 13 faces) on 16 vCPUs, summing to 24 min.", "r²SCAN+rVV10 relaxation in a fixed cell, 4 runs (4 k-points, cell with vacuum): from 84 s (64 atoms, 11 steps) to 3.7 min (96 atoms, 7 steps) on 16 vCPUs, summing to 9.6 min.", "r²SCAN+rVV10 single point, 22 runs: from 12 s (32 atoms, 18 k-points) to 16 min (160 atoms, 20 k-points, cell with vacuum) on 16 vCPUs, summing to 62 min.", "r²SCAN+rVV10 single point (32 atoms, 16 k-points): 90 s on 4 vCPUs (Intel Xeon).", "r²SCAN+rVV10 single point with band energies, 2 runs (96 atoms, bands at 12 k-points, cell with vacuum): 3.0 min (9 k-points) and 3.8 min (4 k-points) on 16 vCPUs (AMD EPYC).", "r²SCAN+rVV10 single point with band energies, 2 runs (32 atoms, 12 k-points, bands at 1 k-point): 53 to 62 s each on 4 vCPUs (Intel Xeon).", "HSE06 single point with band energies (32 atoms, 8 k-points, bands at 4 k-points): 2.5 min on 32 vCPUs (Intel Xeon).", "HSE06 single point, 2 runs (64 atoms, 4 k-points, cell with vacuum): 8.0 to 13 min each on 16 vCPUs (Intel Xeon).", "Together these used 35 vCPU-hours.", "These runs were for 7 cuts of its faces together."]}}